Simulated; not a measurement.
{"formula": "Ta5Cr4Al", "space_group": "P4/mmm", "property": "electric field gradients and quadrupole couplings", "method": {"name": "r²SCAN", "program": "dft", "known_error": "In our tests on 74 crystals, none a known magnet or with a U, 83 quadrupole couplings lay typically 10% from the measured ones, but small ones can be far off, and in four salts with nearly degenerate d orbitals Fe's Mössbauer splittings were mostly 1.6 to 3 times too large."}, "notes": ["The gradients are for atoms at rest. Vzz is the tensor's principal value of largest size. A coupling is the size of eQVzz/h, for the isotope's tabulated quadrupole moment Q (Stone, IAEA, INDC(NDS)-0833, 2021). A site's number counts its element's sites in the structure's order.", "Spin–orbit coupling is left out, which can move the gradients at and beside Ta. In our tests it moved some heavy elements' by next to nothing, and Bi's in Bi₂Se₃ by over half.", "The gradients are those of the magnetic state, whose order, uneven filling of the orbitals or slight distortion can give a site a gradient or an asymmetry that the structure's symmetry forbids. Where it makes a site's atoms differ, the largest is given. An NQR line leaves out the hyperfine field of that order, which would split it.", "The remaining notes are on the crystal's structure and ground state.", "r²SCAN puts the magnetic metals Cr, Fe and Co too low in energy beside many of their compounds, so one that has been made can seem unstable, most of all where that element is among its competing phases.", "r²SCAN can give a metal moments that are too large, or that the real one lacks, and can choose the wrong order."], "caution": "Some of these results are doubtful; see the notes after them.", "values": {"sites": {"Ta1": {"Vzz_1e21_V_per_m2": null}, "Ta2": {"Vzz_1e21_V_per_m2": -4.18, "asymmetry": 0.0, "isotope": "181Ta", "quadrupole_coupling_size_MHz": 320, "highest_NQR_line_MHz": 68.7}, "Ta3": {"Vzz_1e21_V_per_m2": 6.37, "asymmetry": 0.0, "isotope": "181Ta", "quadrupole_coupling_size_MHz": 488, "highest_NQR_line_MHz": 105}, "Cr1": {"Vzz_1e21_V_per_m2": -0.59, "asymmetry": 0.0, "isotope": "53Cr", "quadrupole_coupling_size_MHz": 2.14, "highest_NQR_line_MHz": 1.07}, "Cr2": {"Vzz_1e21_V_per_m2": 1.31, "asymmetry": 0.0, "isotope": "53Cr", "quadrupole_coupling_size_MHz": 4.75, "highest_NQR_line_MHz": 2.37}, "Al": {"Vzz_1e21_V_per_m2": -0.51, "asymmetry": 0.0, "Vzz_axis": "along c (towards a neighbouring Cr)", "isotope": "27Al", "quadrupole_coupling_size_MHz": 1.82, "highest_NQR_line_MHz": 0.546}}}, "structure": {"cell": {"a": 3.134, "c": 15.422}, "sites": [["Ta", "1a", 0, 0, 0], ["Ta", "2g", 0, 0, 0.199], ["Ta", "2g", 0, 0, 0.3912], ["Cr", "2h", 0.5, 0.5, 0.0993], ["Cr", "2h", 0.5, 0.5, 0.3018], ["Al", "1d", 0.5, 0.5, 0.5]], "relaxed_in": "r²SCAN", "starting_structure": "a guess, made by putting other elements into a known structure and scaling its cell"}, "ground_state": {"method": "r²SCAN", "program": "dft", "energy_above_hull_meV_per_atom": 123, "magnetic_order": "antiferromagnetic", "kind_of_order_is_decided_in_this_method": false}, "notes_on_the_results": {"notes": ["In 10²¹ V/m², Vzz comes out as −0.05 (asymmetry 0.00) at Ta1. That isn't given as a value, since it changes much with the k-points.", "By Löwdin's projections, Al's p orbital along the axis of Vzz holds 0.89 electrons, and the two across it 0.83 each on average. These counts move charge from anions to cations, so they compare only between sites with like neighbours, and to about 0.03 electron. In our tests an imbalance of under 0.2 electron followed the gradient poorly.", "At Ta2, Ta3, Cr1 and Cr2, a coarser mesh of k-points may change the gradient by up to a quarter, or by 0.04 × 10²¹ V/m² where it is small.", "The remaining notes are on the crystal's structure and ground state.", "The magnetic order is undecided, since the lowest states are too close to rank with confidence."]}, "run_times": {"this_property": ["r²SCAN single point with electric field gradients, 2 runs (20 atoms, spin-polarised): 40 s (288 k-points) and 2.2 min (784 k-points) on 16 vCPUs (AMD EPYC).", "r²SCAN single point (20 atoms, 288 k-points, spin-polarised): 74 s on 16 vCPUs (AMD EPYC).", "Together these used 66 vCPU-minutes."]}}